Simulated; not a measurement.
{"formula": "La5MgAl4", "space_group": "P4/mmm", "property": "orbital make-up of the electronic states", "method": {"name": "r²SCAN, with Löwdin's projections of the states", "program": "our DFT code", "known_error": "In our tests on 61 crystals, our DFT code and VASP agreed within 0.05 eV on a centre and 1 point on a share nine times in ten, but another choice of orbitals often changes a share by 10 to 60% of itself, and typically moves a centre by 0.1 eV, or by 0.3 for an early metal's d and 0.7 for a metal's p."}, "notes": ["Our DFT code projects the states on free atoms' orbitals, made orthogonal by Löwdin's method, and our own script averages over energy, so counts and shares are approximate."], "caution": "The crystal's structure or ground state is in some doubt; see the notes after the results.", "structure": {"cell": {"a": 3.827, "c": 19.476}, "sites": [["La", "1a", 0, 0, 0], ["La", "2g", 0, 0, 0.1949], ["La", "2g", 0, 0, 0.3888], ["Mg", "1d", 0.5, 0.5, 0.5], ["Al", "2h", 0.5, 0.5, 0.0971], ["Al", "2h", 0.5, 0.5, 0.2948]], "relaxed_in": "r²SCAN", "starting_structure": "a calculated one from the Alexandria database"}, "values": {"filled_shells": null, "shares_at_the_fermi_level_percent": null}, "ground_state": {"method": "r²SCAN", "program": "our DFT code", "energy_above_hull_meV_per_atom": 70, "magnetic_order": "ferromagnetic", "kind_of_order_is_decided_in_this_method": false}, "notes_on_the_results": {"notes": ["A run for this analysis departs from the ground state's: a moment differs by 0.31 μB. So one of the two isn't converged, or they are in different states. For that reason its figures, which follow, don't count as the crystal's values. Filled states per atom, of the shells that this analysis covers, with their centre, and in brackets their mean energies around the 10% and the 90% mark: La 5d, 2.4 electrons at −1.71 eV (−4.69 to −0.35); La 4f, 0.1 electrons at −0.93 eV (−2.84 to −0.16); Al 3p, 1.9 electrons at −1.49 eV (−3.36 to −0.41). Energies are from the Fermi level, and states are counted down to −12 eV, or −17 for La 5d and Al 3p. A shell may have gaps between its marks, and a little weight in a distant band can pull either one far out. The d shell of La is wide enough to take in part of its neighbours' states, so its count can be too high. The f shell of La is empty in the free atom, so what is counted in it is mixed in from other states, and depends much on the projection.", "A run for this analysis departs from the ground state's: a moment differs by 0.31 μB. So one of the two isn't converged, or they are in different states. For that reason its figures, which follow, don't count as the crystal's values. States at the Fermi level, per eV and per atom of each element: La 5d 0.671, La 4f 0.095 and Al 3p 0.285. So the states there are 57% La 5d, 8% La 4f, 19% Al 3p and 15% in other orbitals. The d shell of La is wide enough to take in part of its neighbours' states, so its share can be too high. The f shell of La is empty in the free atom, so its share depends much on the projection. All the states, of both spins, per eV and atom: 0.585 at the Fermi level. Below it they average 0.565 over 0.3 eV and 0.777 over 1.5 eV, and above it 0.496 and 1.109. Within 1.5 eV of the Fermi level, and averaged over about 0.1 eV, that density is highest (1.98) at +0.85 eV. It is lowest (0.30) at +0.35 eV.", "The remaining notes are on the crystal's structure and ground state.", "The magnetic order is undecided, since no order with opposed spins was tried. DFT often gives a metal weak moments that the real one lacks, so this one's may not be real."]}, "run_times": {"this_property": ["Our DFT code, r²SCAN single point with density of states, 4 runs (10 atoms, 1,156-point k-mesh for the density of states, spin-polarised): from 44 s (243 k-points) to 1.9 min (588 k-points) on 16 vCPUs (AMD EPYC), summing to 5.4 min."]}}